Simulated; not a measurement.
{"formula": "MoIBr3", "space_group": "C2/m", "property": "relaxed structure and formation energy", "method": {"name": "r²SCAN+U+rVV10 (U = 2.7 eV on Mo)", "program": "dft", "known_error": "On oxides and halides with a U in our tests, it missed measured formation enthalpies by 0.03 eV per atom and volumes by 2% on average. Its competing phases and elements may have used any of our builds. Put on one zero, their energies agreed within 0.13 meV per atom in nine of ten, but about one magnetic run in fifty ended in another state."}, "notes": ["The values with spin–orbit coupling rest on a further run, with no atom moved and the spins started along c. All the others leave it out.", "The hull is built from a list of measured and predicted phases of these elements, in the same method. Most of those were relaxed by a learned potential and then loosely by DFT, which in a few left the potential's cell as it was.", "The energies of the metals with a U, and of O₂, F₂ and Cl₂, each have a shift that is fitted to measured formation enthalpies.", "The states at the Fermi level are averaged over about 0.1 eV.", "A label such as Br1 counts that element's sites, in the structure's order.", "The formation energy is relative to Mo's fitted energy, solid I₂ and solid Br₂.", "Our list of phases has no other structure of this formula, so none was compared.", "r²SCAN+U+rVV10 can choose the wrong magnetic order, or give one to a crystal that really has none."], "caution": "Some of these results are doubtful; see the notes after them.", "values": {"formation_energy_eV_per_atom": -0.517, "energy_above_hull_meV_per_atom": 199, "band_gap_eV": 0.0, "states_at_fermi_level_per_eV_per_atom": 0.51, "unenhanced_sommerfeld_coefficient_mJ_per_K2_per_mol_of_atoms": 1.19, "density_g_per_cm3": 5.09, "volume_Å3_per_atom": 30.18, "magnetic_order": "ferromagnetic", "kind_of_order_is_decided_in_this_method": true, "net_moment_μB_per_formula_unit": 2.0, "formation_energy_with_spin_orbit_eV_per_atom": -0.518, "band_gap_with_spin_orbit_eV": 0.0, "states_at_fermi_level_with_spin_orbit_per_eV_per_atom": 0.53, "dimensions_of_bonding": 1, "is_polar": false, "nearest_neighbours_Å": {"Mo–Br": 2.52, "Mo–I": 2.82}, "neighbours": {"Mo": "4 Br (2 at 2.52 and 2 at 2.62 Å) and 2 I at 2.82 Å [MoBr₄I₂ octahedron]", "I": "2 Mo at 2.82 Å (90° apart)", "Br1": "2 Mo at 2.62 Å (93° apart)", "Br2": "1 Mo at 2.52 Å"}, "shortest_distances_of_other_pairs_Å": {"Mo–Mo": 3.8}, "lowest_mixture_of_other_formulas": [{"formula": "MoBr3", "space_group": "R-3", "share_of_atoms": 0.8, "formation_energy_eV_per_atom": -0.895, "structure_is_by_analogy": true}, {"formula": "I2", "share_of_atoms": 0.2}], "energy_above_that_mixture_meV_per_atom": 199}, "structure": {"cell": {"a": 12.229, "b": 7.782, "c": 8.681, "beta": 133.07}, "sites": [["Mo", "4g", 0, 0.2439, 0], ["I", "4i", 0.2774, 0, 0.8056], ["Br", "4i", 0.2006, 0, 0.1724], ["Br", "8j", 0.0264, 0.2589, 0.3139]], "relaxed_in": "r²SCAN+U+rVV10 (U = 2.7 eV on Mo)", "before_relaxation": {"source": "a calculated one, made by putting other elements into a structure from the Materials Project or the Crystallography Open Database and relaxing it with the learned potential PET-OMat", "space_group": "C2/m", "cell": {"a": 13.774, "b": 7.244, "c": 9.511, "beta": 130.72}, "sites": [["Mo", "4g", 0, 0.204, 0], ["I", "4i", 0.3204, 0, 0.8472], ["Br", "4i", 0.1952, 0, 0.1656], ["Br", "8j", 0.021, 0.2298, 0.2777]]}}, "notes_on_the_results": {"notes": ["DFT reaches this structure both by itself and after a learned potential has taken the relaxation's first steps. No distortion of lower symmetry was looked for, except any that an order of spins or orbitals brings, so the crystal may be unstable against one.", "Through its 2 I and 4 Br, Mo shares edges with 2 Mo.", "The strongest bonds, judged by their lengths, form chains, and the shortest contact between those is I–Br at 3.70 Å.", "Occupations of the d shells' natural orbitals, out of 1 for each spin, with U = 2.7 eV on Mo: Mo, majority 0.99, 0.91, 0.84, 0.48, 0.45 and minority 0.36, 0.33, 0.13 × 2, 0.08.", "The electrons with a U may settle in several states, and this is the lowest that a search found in this cell.", "A U works against bonds between atoms of Mo or W, and favours moments in their place. In our tests the U stretched the Mo–Mo pairs of four halides 0.6 to 0.7 Å beyond their measured lengths, which r²SCAN alone missed by 0.2 to 0.3. It stretched two other crystals' by 0.2, and left several as they were. In this crystal, atoms of Mo or W have moments, and their polyhedra share edges or faces. Not all such neighbours really bond. But if these do, their moments, their couplings and the gap may be false, and a form with shorter bonds may be more stable.", "The crystal comes out as a metal with its U, which suits insulators: a U favours moments, and an order of charges or orbitals that would open a gap can be missed."]}, "run_times": {"relaxation_and_ground_state": ["The learned potential PET-MAD, first guess at the structure, which DFT may not use (10 atoms): 11 s on 4 vCPUs (AMD EPYC).", "r²SCAN+U+rVV10 single point, 25 runs (10 atoms): from 7 s to 34 s (both of those: 32 k-points, spin-polarised) on 4 vCPUs, summing to 6.3 min.", "r²SCAN+U+rVV10 single point, 20 runs (spin-polarised, light settings): from 6 s (10 atoms, 96 k-points) to 64 s (20 atoms, 64 k-points) on 16 vCPUs, summing to 8.4 min.", "r²SCAN+U+rVV10 search for the lowest filling of the orbitals, 4 runs (10 atoms, 2×2×2 k-mesh, spin-polarised, light settings): 16 s to 8.2 min each on 4 vCPUs, summing to 16 min.", "r²SCAN+U+rVV10 relaxation, 11 runs (spin-polarised): from 19 s (10 atoms, 45 k-points, 2 steps) to 2.5 min (40 atoms, 96 k-points, 2 steps) on 16 vCPUs (Intel Xeon), summing to 13 min.", "r²SCAN+U+rVV10 single point with band energies, 2 runs (10 atoms, 384 k-points, spin-polarised): 24 s (bands at 5 k-points) and 65 s (bands at 239 k-points) on 16 vCPUs (Intel Xeon).", "r²SCAN+U+rVV10 single point with density of states (10 atoms, 4×4×4 k-mesh, 8×8×8 k-mesh for the density of states, spin-polarised): 19 s on 16 vCPUs (Intel Xeon).", "r²SCAN+U+rVV10+SOC single point with density of states (10 atoms, 4×4×4 k-mesh, 8×8×8 k-mesh for the density of states): 58 s on 16 vCPUs (Intel Xeon).", "Together these used 8.0 vCPU-hours."]}}